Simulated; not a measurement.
{"formula": "MgZn2S3", "space_group": "Imm2", "property": "point defect", "of": {"defect": "Li on Mg's site"}, "method": {"name": "r²SCAN supercell at one k-point, searched from several starting structures in PBEsol, corrected for its size, and set against HSE06's band edges", "program": "VASP 6.6.1, with our DFT code for the band edges and the permittivity, and pydefect 0.10.1 for the correction", "known_error": "Twenty-four acceptors' levels were 0.26 eV from measured ones on average, and mostly too deep, and localised holes were up to 0.8 eV too deep; formation energies were 0.5 eV off for Schottky and Frenkel pairs, nearly all in halides, and a like calculation of neutral oxygen vacancies was 0.8 eV off."}, "notes": ["Charges from +1 to −1 were calculated, in a supercell of 48 atoms whose images lie 9.5 Å apart. There, at one mean-value k-point, away from Γ, VASP relaxed ten defect structures with PBEsol, and then, with r²SCAN, the best at each charge that the defect held. A relaxation stops, often at its first step in the second functional, once it is predicted to gain under 4 meV more in the first or 8 meV in the second, and that gain is counted. One that runs out of steps may have up to 50 meV left. The size correction (after Kumagai and Oba) uses a static permittivity of 7.7 to 7.9 by axis.", "The remaining notes are on the crystal's structure and ground state.", "The gap in r²SCAN is typically 20 to 30% too narrow, by our tests."], "caution": "Some of these results are doubtful; see the notes after them.", "structure": {"cell": {"a": 3.869, "b": 11.63, "c": 5.489}, "sites": [["Mg", "2a", 0, 0, 0], ["Zn", "4d", 0, 0.3315, 0.001], ["S", "2b", 0, 0.5, 0.2335], ["S", "4d", 0, 0.1716, 0.2585]], "relaxed_in": "r²SCAN", "starting_structure": "a calculated one from the Alexandria database"}, "values": {"host_band_gap_eV": 3.69, "stable_charges": [0, -1], "further_charges_may_be_stable": true, "transition_levels": [{"charges": "0/-1", "above_valence_band_eV": 0.61, "below_conduction_band_eV": 3.08, "kind": "hole localised at the defect"}], "formation_energy_with_fermi_level_at_valence_band_top_eV": {"+1": 1.38, "0": 1.14, "-1": 1.75}, "formation_energy_with_fermi_level_in_mid_gap_eV": -0.1, "growth_for_these_energies": {"favours_the_defect": "most", "chemical_potentials_from_elements_at_0_K_eV": {"Li": -2.27, "Mg": -3.35}, "in_equilibrium_with": ["the phases into which the crystal would decompose, in its place", "elemental S", "solid MgS from the Materials Project", "solid Li₂S from the Materials Project"]}, "unpaired_electrons": {"0": 1, "-1": 0}, "capture_of_a_carrier": {"charge_before": 0, "captures": "electron", "zero_phonon_line_eV": 3.08, "relaxation_energy_eV": 0.57, "mean_phonon_energy_meV": 31, "huang_rhys_factor": 18.4, "classical_barrier_to_nonradiative_capture_eV": 2.77, "emission_peak_if_radiative_eV": 2.51, "emission_width_at_300_K_eV": 0.43}}, "ground_state": {"method": "r²SCAN", "program": "our DFT code", "energy_above_hull_meV_per_atom": 21, "magnetic_order": "none"}, "notes_on_the_results": {"notes": ["Aligned by the mean electrostatic potential, HSE06's valence-band top lies 0.46 eV below r²SCAN's, and its conduction-band bottom 0.14 eV above r²SCAN's, whose gap is 3.09 eV with the supercell's settings. Unless it is said below, a deep level stays put while those edges move, so its depth changes by that edge's shift.", "At the level (0/−1) the hole is localised on a single S (one with 1 Li, 1 Mg and 2 Zn neighbours). Its energy is taken from the orbital that it empties, in the distorted cell with that orbital filled, since r²SCAN would spread it out, and moves with the valence-band top from r²SCAN to HSE06. It isn't known whether the defect can turn positive, since no starting structure put a second hole into the first one's distortion.", "At a charge of −1, it has 4 S at 2.38 to 2.42 Å, where Mg had 4 S at 2.44 Å. At a charge of 0 the defect has the localised hole. 61% of its orbital is on one S. The S's 2 bonds to Zn, of 2.30 Å, lengthen by 0.07 Å, its bond to Li, of 2.38 Å, lengthens by 0.45 Å, and its bond to Mg, of 2.40 Å, lengthens by 0.08 Å. The S moves 0.29 Å relative to those neighbours.", "At a charge of +1 it or the atoms near it can rearrange, but the best such structure that was found misses being stable by 0.24 eV where it comes nearest: it has 4 S at 2.29 to 2.41 Å, where Mg had 4 S at 2.44 Å, and lies 0.4 Å off the site, and 2 S atoms have moved 0.9 Å off their sites, and two S have formed a bond of 2.13 Å.", "These energies put the crystal 21 meV per atom above its competing phases of other formulas, which is within the functional's error, so it is taken as level with them, which narrows the chemical potentials' range or fixes them.", "At a charge of 0 the defect can capture an electron from the conduction-band bottom, which frees 3.08 eV. The atoms then move, by 2.6 amu^½ Å in mass-weighted distance, and give 0.57 eV to phonons, so the emission peaks at 2.51 eV. Of that relaxation, 0.15 eV is the correction for the cell's size, mostly for the ions' polarisation beyond it. The motion and its forces are only those within the cell. By the forces that set off that motion, the phonons' mean energy is 31 meV, and so the Huang–Rhys factor is 18. That makes the band 0.31 eV wide at half its height in the cold, and 0.43 eV at 300 K. The two states' parabolas cross 2.8 eV up, which is the classical barrier to capture without light. Any error in HSE06's gap passes into these energies. Stiff modes rule the phonons' mean energy, so the Huang–Rhys factor is a lower bound. In our tests in GaN, this method's emission peaks were 0.15 to 0.9 eV too low.", "With the Fermi level less than 1.94 eV below the conduction-band bottom its energy is below zero, so it would form until it had pushed the Fermi level back.", "Only the nearest neighbours are listed, so longer bonds may be left out. HSE06 often makes so wide a gap too narrow, by a few tenths of an eV or, in the widest, by over 2 eV, so levels may lie further from one edge or both than is given, and one just inside the true gap may be missed. The edges' error also passes into the formation energies of charged states, and of those with a shallow or localised carrier.", "Another form of this crystal is 4 meV per atom lower, so this one may be unstable to a distortion that this supercell can't hold."]}, "run_times": {"this_property": ["Our DFT code, r²SCAN single point (6 atoms, 72 k-points): 8 s on 4 vCPUs (AMD EPYC).", "Our DFT code, HSE06 single point (6 atoms, 48 k-points): 18 s on 16 vCPUs (AMD EPYC).", "Our DFT code, r²SCAN single point with band energies (6 atoms, 144 k-points, bands at 4 k-points): 8 s on 4 vCPUs (AMD EPYC).", "Our DFT code, r²SCAN DFPT Γ-point phonons, permittivity and Born charges with their ground state (6 atoms, 72 k-points, further k-points of its own for the field's response): 30 s on 4 vCPUs (AMD EPYC).", "pydefect, finite-size charge corrections, 16 runs: 2 s each on 4 vCPUs, summing to 32 s.", "Its runs, timed or not, include those on the perfect crystal, and any on an element, but not those behind its hull of competing phases."]}}